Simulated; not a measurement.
{"formula": "CsInNpBr6", "space_group": "P312", "property": "relaxed structure and formation energy", "method": {"name": "r²SCAN+rVV10", "program": "dft", "known_error": "On compounds of Pa to Cm in our tests, with or without rVV10, it missed over 50 measured formation enthalpies by 0.07 to 0.08 eV per atom and 147 volumes by 2.2% on average."}, "notes": ["A learned potential took the relaxation's first steps, and DFT finished it. No distortion of lower symmetry was looked for, except any that an order of spins or orbitals brings, so the crystal may be unstable against one.", "The values with spin–orbit coupling rest on a further run, with no atom moved and the spins started along c. All the others leave it out. With Pa to Cm we haven't tested the coupling's effect on the formation energy against measurement, and it can differ much between functionals and between programs.", "The hull is built from a list of measured and predicted phases of these elements, in the same method. Most of those were relaxed by a learned potential and then loosely by DFT, which in a few left the potential's cell as it was.", "In our tests the cohesive energies of Th to Cm missed by up to 1 eV per atom.", "The formation energy is relative to bcc Cs, fcc In, α-Np and solid Br₂.", "Our list of phases has no other structure of this formula, so none was compared.", "A partly filled 5f shell has several states in r²SCAN, and a calculation can end in one that is up to 0.1 eV per atom above the lowest, with another gap and another ranking of the magnetic orders.", "The moments on neptunium are the spins alone, without the orbital moment, which opposes the spin and is usually as large or larger. The real moments on neptunium, and their order, may be quite different, or they may vanish.", "Neptunium has no stable isotope, so this crystal is radioactive.", "Its gap is called direct or indirect in the zone of the magnetic cell, which is twice as large as the crystal's primitive cell and folds its bands. r²SCAN puts the filled 5f levels of neptunium too high and the empty ones too low, so the real gap may be much wider than r²SCAN's, as it was by 1.5 to 2 eV in our tests of three dioxides.", "r²SCAN+rVV10 can choose the wrong magnetic order, or give one to a crystal that really has none."], "caution": "Some of these results are doubtful; see the notes after them.", "structure": {"cell": {"a": 8.048, "c": 6.816}, "sites": [["Cs", "1a", 0, 0, 0], ["In", "1d", "1/3", "2/3", 0.5], ["Np", "1f", "2/3", "1/3", 0.5], ["Br", "6l", 0.3984, 0.0395, 0.7336]], "relaxed_in": "r²SCAN+rVV10", "before_relaxation": {"source": "a calculated one from the Alexandria database", "space_group": "P312", "cell": {"a": 8.099, "c": 7.438}, "sites": [["Cs", "1a", 0, 0, 0], ["In", "1d", "1/3", "2/3", 0.5], ["Np", "1f", "2/3", "1/3", 0.5], ["Br", "6l", 0.3943, 0.0419, 0.7146]]}}, "values": {"formation_energy_eV_per_atom": -1.529, "energy_above_hull_meV_per_atom": 138, "cohesive_energy_eV_per_atom": 3.44, "band_gap_eV": 1.08, "gap_is_direct": true, "least_direct_gap_eV": 1.08, "density_g_per_cm3": 4.19, "volume_Å3_per_atom": 42.48, "magnetic_order": "antiferromagnetic", "kind_of_order_is_decided_in_this_method": false, "net_moment_μB_per_formula_unit": 0.0, "formation_energy_with_spin_orbit_eV_per_atom": -1.522, "band_gap_with_spin_orbit_eV": 1.02, "dimensions_of_bonding": 3, "is_polar": false, "nearest_neighbours_Å": {"Np–Br": 2.77, "In–Br": 3.2, "Cs–Br": 3.56}, "neighbours": {"Cs": "6 Br at 3.56 Å [CsBr₆ octahedron, angles 77 to 96°]", "In": "6 Br at 3.20 Å [InBr₆ octahedron, angles 71 to 97°]", "Np": "6 Br at 2.77 Å [NpBr₆ octahedron, angles 85 to 95°]", "Br": "1 Np at 2.77 Å, 1 In at 3.20 Å and 1 Cs at 3.56 Å"}, "lowest_mixture_of_other_formulas": [{"formula": "Cs3In2Br9", "space_group": "P6_3/mmc", "share_of_atoms": 0.389, "formation_energy_eV_per_atom": -1.537, "structure_is_from": "Alexandria"}, {"formula": "CsNp2Br7", "space_group": "Pnma", "share_of_atoms": 0.278, "formation_energy_eV_per_atom": -1.99, "structure_is_by_analogy": true}, {"formula": "In2NpBr5", "space_group": "Pnma", "share_of_atoms": 0.222, "formation_energy_eV_per_atom": -1.352, "structure_is_from": "Alexandria"}, {"formula": "NpBr3", "space_group": "P6_3/m", "share_of_atoms": 0.111, "formation_energy_eV_per_atom": -1.952, "structure_is_from": "the Materials Project"}], "energy_above_that_mixture_meV_per_atom": 138}, "notes_on_the_results": {"notes": ["The lowest orders that were compared lie within 1 meV per magnetic atom of each other, so in this method the crystal would order only below about 10 K, if at all, unless other pairs of spins couple more strongly.", "Through its 6 Br, In shares edges with 3 Np. Through its 6 Br, Np shares edges with 3 In. That count leaves out Cs.", "The magnetic order is undecided, since the lowest states are too close to rank with confidence.", "The gap depends on the order: in r²SCAN+rVV10 and on the same k-points, another state, with a net moment of 3.0 μB per formula unit, has a gap that is 0.11 eV narrower."]}, "run_times": {"relaxation_and_ground_state": ["The learned potential PET-OMat, first guess at the structure, which DFT may not use (9 atoms): 13 s on 4 vCPUs (AMD EPYC).", "r²SCAN+rVV10 single point, 5 runs (spin-polarised): from 61 s (9 atoms, 4×4×4 k-mesh, light settings) to 1.8 min (9 atoms, 3×3×3 k-mesh) on 4 vCPUs (Intel Xeon), summing to 6.4 min.", "r²SCAN+rVV10 single point, 6 runs (spin-polarised): from 13 s (18 atoms, 32 k-points, light settings) to 57 s (9 atoms, 192 k-points) on 16 vCPUs, summing to 4.1 min.", "r²SCAN+rVV10 relaxation, 8 runs (spin-polarised): from 59 s (9 atoms, 36 k-points, 2 steps) to 11 min (18 atoms, 18 k-points, 13 steps) on 16 vCPUs, summing to 25 min.", "r²SCAN+rVV10 single point with band energies, 3 runs (18 atoms, spin-polarised): from 2.6 min (12 k-points, bands at 13 k-points) to 6.5 min (96 k-points, bands at 60 k-points) on 16 vCPUs (Intel Xeon), summing to 13 min.", "r²SCAN+rVV10+SOC single point with band energies (18 atoms, 12 k-points, bands at 13 k-points): 2.4 min on 16 vCPUs (AMD EPYC).", "Together these used 12 vCPU-hours."]}}